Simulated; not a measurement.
{"formula": "GeVTe3", "space_group": "P-1", "property": "Bader charges", "method": {"name": "r²SCAN+rVV10, with Bader's analysis of the density", "program": "our DFT code", "known_error": "In our tests on over 100 crystals, our DFT code's and VASP's mean charges of an element differed by 0.01 e in the median, and by about 0.3 e at most, in perchlorates, where our DFT code's match a calculation with all the electrons."}, "notes": ["A Bader charge is not an oxidation state: in a salt it's usually smaller, and in an alloy it also counts how the atoms share the space.", "Our own script averages the atoms' charges, and gives any maximum of the density on a bond between two like atoms of a non-metal or metalloid to those atoms.", "Electrons between the atoms, as in an electride, count as an atom's unless the density has a maximum there.", "The values leave out spin–orbit coupling.", "The remaining notes are on the crystal's structure and ground state.", "r²SCAN+rVV10 can give a metal moments that are too large, or that the real one lacks, and can choose the wrong order."], "caution": "The crystal's structure or ground state is in some doubt; see the notes after the results.", "values": {"mean_charges_e": {"Ge": 0.31, "V": 1.19, "Te": -0.5}, "mean_basin_volumes_Å3": {"Ge": 19.5, "V": 12.6, "Te": 36.3}}, "structure": {"cell": {"a": 6.874, "b": 6.901, "c": 7.894, "alpha": 116.16, "beta": 90.18, "gamma": 119.18}, "sites": [["Ge", "2i", 0.0592, 0.1176, 0.1755], ["V", "2i", 0.3403, 0.6597, 0.0033], ["Te", "2i", 0.0807, 0.5321, 0.2529], ["Te", "2i", 0.2745, 0.189, 0.7381], ["Te", "2i", 0.4509, 0.1668, 0.2498]], "relaxed_in": "r²SCAN+rVV10", "starting_structure": "a calculated one from the Alexandria database"}, "ground_state": {"method": "r²SCAN+rVV10", "program": "our DFT code", "energy_above_hull_meV_per_atom": 44, "magnetic_order": "antiferromagnetic", "kind_of_order_is_decided_in_this_method": false}, "notes_on_the_results": {"notes": ["The remaining notes are on the crystal's structure and ground state.", "The magnetic order is undecided, since the lowest states are too close to rank with confidence.", "The ground state's bands, in r²SCAN+rVV10, touch or overlap only slightly, and that functional can close a real gap.", "Spin–orbit coupling takes the ground state's density of states at the Fermi level from 0.09 to 0.23 per eV per atom."]}, "run_times": {"this_property": ["Our DFT code, r²SCAN+rVV10 single point with Bader charges (20 atoms, 192 k-points, spin-polarised): 2.6 min on 16 vCPUs (AMD EPYC)."]}}